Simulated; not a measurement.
{"series": "Scattering at the faces of W (bcc), with one adsorbed Ta in the cell", "what_changes": "the face", "about": "These values are gathered from the members' own records, and the series may have further members that aren't given here. A pair of members is compared in the methods that have both. The methods disagree on it if two put it in opposite orders, each by more than any stated margin, and it's otherwise too close to tell if one is within that margin. Signs are counted likewise. A percentage is null where the mean size is within the margin. Agreement between methods doesn't show that they're right.", "quantities": [{"quantity": "the defect's cross-section, in Å²", "methods_and_checks": ["Plane-wave PAW DFT in the DFT code gave the probabilities with which the face reflects each Bloch state at the Fermi level of a half-infinite crystal into each other one. Boltzmann's equation then gave what that costs a current along the face, with the crystal's own band velocities and one mean free path for all states. Nothing is fitted. Structures were relaxed in r²SCAN (with rVV10 under a sheet), in cells about 1 nm wide, but for steps and ordered layers. A learned potential first relaxed any defects and roughness, and annealed or melted any cover that was laid at random, which may have ordered. All methods share those structures. Faces and their endings were chosen by their geometry, and not by their energies. drift_lost is 0 for a face that keeps every electron's velocity along it, and 1 for a diffuse one, and it passes 1 where electrons are turned back. One minus it is the specularity that gives a thick film the same resistivity under Fuchs' boundary condition on this crystal's own Fermi surface. That isn't the one that the free-electron formula would fit, nor the share that keeps its wavevector. The added resistivity times the thickness is for one such face on a film that is much thicker than the mean free path, and doesn't depend on that path. Both are means over the current's directions in the face, unless one is named. A point defect's cross-section is the rise in drift_lost over the flat bare face's, times the area for each defect. The atoms are frozen. Left out are roughness on scales beyond the cell, any conduction by surface states or by a covering layer itself, collisions while an electron lingers at the face, and a thin film's own quantised bands. This method missed its lab check. The main method differed from 14 measured rises in resistivity of thin single-crystal films, of 6 elemental metals, by a factor of 1.8 on average (all too low), with a guessed roughness or cover and the other face diffuse. In the one magnet it was over fourfold too low. It differed from 12 measured effects of covering or roughening a face by a factor of 2.0 on average, and on differences between one metal's covers did hardly better than predicting none. Nearly all of those measurements are from one laboratory. No compound has a firm check. Earlier calculations of scattering at faces missed too. For adsorbates in eight small cells, a cutoff of 570 eV, a thicker slab and a denser self-consistent mesh each moved drift_lost by at most 1.5%, four times the summed k-points by at most 3% (but one bare face's by 7%), and a deeper and finer relaxation by at most 6%. Cells 1.5 times as wide moved it by at most 3% for four rough faces and by +13% for an oxidised one, and raised four lone adsorbates' cross-sections by 0 to 23%. A smearing of 0.2 eV can itself change a face's reflections. Quantum wave packets, in tight-binding models fitted to DFT, were run on wide unrelaxed films 4 to 10 nm thick, with a lifetime of 15 fs. Their rise over the bulk's resistivity was the following multiple of this model's for the same finite film: 1.07 to 1.4 for rough Cu(111) and Cu(100), 1.4 to 1.6 for rough Rh(111), 1.6 to 2.4 for rough Mo(100), 0.8 to 0.9 for flat Cu(111), 1.2 to 1.3 for flat Rh(111), and 1.6 to 1.9 for flat Mo(100). On flat Cu(100) they gave a rise of 2 to 4%, where this model gives under 0.5%."], "members": [{"member": "W(110)", "note": "It has one in each 114 Å².", "r²SCAN": 38.7, "PBEsol": 37.4, "LAK": 41.9, "PBEsol+SOC": 40.6}, {"member": "W(100)", "note": "It has one in each 161 Å². In this cell the flat bare face is reconstructed, with its outermost atoms 0.27 Å rms off the crystal's period. It may differ in another cell or when warm.", "r²SCAN": 37.3, "PBEsol": 32.6, "LAK": 46.5, "PBEsol+SOC": 33.8}], "agreement": {"margin": 1.5, "all methods": {"on_each_member's_sign": {"agree": 2, "disagree": 0}, "on_each_pair's_order": {"agree": 0, "disagree": 1}}, "PBEsol against r²SCAN": {"on_each_member's_sign": {"agree": 2, "disagree": 0}, "on_each_pair's_order": {"agree": 0, "disagree": 0, "too_close_to_tell": 1}, "mean_difference": -3.0, "mean_absolute_difference_as_percent_of_the_mean_size": 7.9, "mean_absolute_difference_in_changes_between_members_as_percent_of_their_mean_size": null}, "LAK against r²SCAN": {"on_each_member's_sign": {"agree": 2, "disagree": 0}, "on_each_pair's_order": {"agree": 0, "disagree": 0, "too_close_to_tell": 1}, "mean_difference": 6.2, "mean_absolute_difference_as_percent_of_the_mean_size": 16.3, "mean_absolute_difference_in_changes_between_members_as_percent_of_their_mean_size": null}, "PBEsol+SOC against r²SCAN": {"on_each_member's_sign": {"agree": 2, "disagree": 0}, "on_each_pair's_order": {"agree": 0, "disagree": 0, "too_close_to_tell": 1}, "mean_difference": -0.8, "mean_absolute_difference_as_percent_of_the_mean_size": 7.1, "mean_absolute_difference_in_changes_between_members_as_percent_of_their_mean_size": null}}}, {"quantity": "the rise in resistivity times thickness for one defect on each nm², in µΩ cm nm", "methods_and_checks": ["Plane-wave PAW DFT in the DFT code gave the probabilities with which the face reflects each Bloch state at the Fermi level of a half-infinite crystal into each other one. Boltzmann's equation then gave what that costs a current along the face, with the crystal's own band velocities and one mean free path for all states. Nothing is fitted. Structures were relaxed in r²SCAN (with rVV10 under a sheet), in cells about 1 nm wide, but for steps and ordered layers. A learned potential first relaxed any defects and roughness, and annealed or melted any cover that was laid at random, which may have ordered. All methods share those structures. Faces and their endings were chosen by their geometry, and not by their energies. drift_lost is 0 for a face that keeps every electron's velocity along it, and 1 for a diffuse one, and it passes 1 where electrons are turned back. One minus it is the specularity that gives a thick film the same resistivity under Fuchs' boundary condition on this crystal's own Fermi surface. That isn't the one that the free-electron formula would fit, nor the share that keeps its wavevector. The added resistivity times the thickness is for one such face on a film that is much thicker than the mean free path, and doesn't depend on that path. Both are means over the current's directions in the face, unless one is named. A point defect's cross-section is the rise in drift_lost over the flat bare face's, times the area for each defect. The atoms are frozen. Left out are roughness on scales beyond the cell, any conduction by surface states or by a covering layer itself, collisions while an electron lingers at the face, and a thin film's own quantised bands. This method missed its lab check. The main method differed from 14 measured rises in resistivity of thin single-crystal films, of 6 elemental metals, by a factor of 1.8 on average (all too low), with a guessed roughness or cover and the other face diffuse. In the one magnet it was over fourfold too low. It differed from 12 measured effects of covering or roughening a face by a factor of 2.0 on average, and on differences between one metal's covers did hardly better than predicting none. Nearly all of those measurements are from one laboratory. No compound has a firm check. Earlier calculations of scattering at faces missed too. For adsorbates in eight small cells, a cutoff of 570 eV, a thicker slab and a denser self-consistent mesh each moved drift_lost by at most 1.5%, four times the summed k-points by at most 3% (but one bare face's by 7%), and a deeper and finer relaxation by at most 6%. Cells 1.5 times as wide moved it by at most 3% for four rough faces and by +13% for an oxidised one, and raised four lone adsorbates' cross-sections by 0 to 23%. A smearing of 0.2 eV can itself change a face's reflections. Quantum wave packets, in tight-binding models fitted to DFT, were run on wide unrelaxed films 4 to 10 nm thick, with a lifetime of 15 fs. Their rise over the bulk's resistivity was the following multiple of this model's for the same finite film: 1.07 to 1.4 for rough Cu(111) and Cu(100), 1.4 to 1.6 for rough Rh(111), 1.6 to 2.4 for rough Mo(100), 0.8 to 0.9 for flat Cu(111), 1.2 to 1.3 for flat Rh(111), and 1.6 to 1.9 for flat Mo(100). On flat Cu(100) they gave a rise of 2 to 4%, where this model gives under 0.5%."], "members": [{"member": "W(110)", "note": "It has one in each 114 Å².", "r²SCAN": 5.63, "PBEsol": 5.02, "LAK": 6.85, "PBEsol+SOC": 6.4}, {"member": "W(100)", "note": "It has one in each 161 Å². In this cell the flat bare face is reconstructed, with its outermost atoms 0.27 Å rms off the crystal's period. It may differ in another cell or when warm.", "r²SCAN": 7.26, "PBEsol": 5.64, "LAK": 10.66, "PBEsol+SOC": 6.82}], "agreement": {"margin": 0.2, "all methods": {"on_each_member's_sign": {"agree": 2, "disagree": 0}, "on_each_pair's_order": {"agree": 1, "disagree": 0}}, "PBEsol against r²SCAN": {"on_each_member's_sign": {"agree": 2, "disagree": 0}, "on_each_pair's_order": {"agree": 1, "disagree": 0}, "mean_difference": -1.12, "mean_absolute_difference_as_percent_of_the_mean_size": 17.3, "mean_absolute_difference_in_changes_between_members_as_percent_of_their_mean_size": 62.0}, "LAK against r²SCAN": {"on_each_member's_sign": {"agree": 2, "disagree": 0}, "on_each_pair's_order": {"agree": 1, "disagree": 0}, "mean_difference": 2.31, "mean_absolute_difference_as_percent_of_the_mean_size": 35.8, "mean_absolute_difference_in_changes_between_members_as_percent_of_their_mean_size": 133.7}, "PBEsol+SOC against r²SCAN": {"on_each_member's_sign": {"agree": 2, "disagree": 0}, "on_each_pair's_order": {"agree": 1, "disagree": 0}, "mean_difference": 0.165, "mean_absolute_difference_as_percent_of_the_mean_size": 9.4, "mean_absolute_difference_in_changes_between_members_as_percent_of_their_mean_size": 74.2}}}]}